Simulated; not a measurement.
{"formula": "Sc5Sb4Te", "space_group": "I4/m", "property": "Raman spectrum", "method": {"name": "harmonic modes at Γ, from force constants by displacements in r²SCAN+rVV10", "program": "Our DFT code, with our own scripts for the modes and their symmetries", "known_error": "In our tests on 8 metals, half of 23 measured Raman lines were met within 2.1%, but three were 13 to 15% off."}, "notes": ["Only a few kinds of bond are examined in naming a mode's motion, so it may also stretch others.", "The lines' areas aren't calculated.", "The k-points can move a metal's low modes far: in our tests a denser mesh raised one by half in one metal, and made a large imaginary one real in another.", "The values leave out spin–orbit coupling."], "caution": "Some of these results are doubtful; see the notes after them.", "values": {"lines_allowed_by_symmetry": 10, "strongest_line_cm-1": null, "strongest_line_percent_of_area": null, "strongest_line_efficiency_1e-9_per_cm_per_sr": null, "total_efficiency_1e-9_per_cm_per_sr": null, "lines": [{"frequency_cm-1": 74, "symmetry": "Eg", "kinetic_energy_and_motion": "Sb 72%, Sc 28%"}, {"frequency_cm-1": 99, "symmetry": "Bg", "kinetic_energy_and_motion": "Sb 72%, Sc 28%"}, {"frequency_cm-1": 99, "symmetry": "Ag", "kinetic_energy_and_motion": "Sb 74%, Sc 26%"}, {"frequency_cm-1": 128, "symmetry": "Ag", "kinetic_energy_and_motion": "Sb 89%"}, {"frequency_cm-1": 129, "symmetry": "Bg", "kinetic_energy_and_motion": "Sb 91%"}, {"frequency_cm-1": 192, "symmetry": "Ag", "kinetic_energy_and_motion": "Sc 86%; stretches Sc–Sb"}, {"frequency_cm-1": 199, "symmetry": "Bg", "kinetic_energy_and_motion": "Sc 81%, Sb 19%"}, {"frequency_cm-1": 214, "symmetry": "Bg", "kinetic_energy_and_motion": "Sc 82%, Sb 18%; stretches Sc–Sb"}, {"frequency_cm-1": 215, "symmetry": "Eg", "kinetic_energy_and_motion": "Sc 72%, Sb 28%; stretches Sc–Sb"}, {"frequency_cm-1": 215, "symmetry": "Ag", "kinetic_energy_and_motion": "Sc 77%, Sb 23%; stretches Sc–Sb"}], "optical_modes_by_where_symmetry_allows_them": {"Raman": "4Ag + 4Bg + 2Eg", "infrared": "3Au + 5Eu", "neither Raman nor infrared": "2Bu"}}, "structure": {"cell": {"a": 9.265, "c": 5.855}, "sites": [["Sc", "2a", 0, 0, 0], ["Sc", "8h", 0.194, 0.3985, 0], ["Sb", "8h", 0.1018, 0.7014, 0], ["Te", "2b", 0, 0, 0.5]], "relaxed_in": "r²SCAN+rVV10", "starting_structure": "a guess, made by putting other elements into another crystal's structure, and relaxing or resizing it with learned potentials"}, "ground_state": {"method": "r²SCAN+rVV10", "program": "our DFT code", "energy_above_hull_meV_per_atom": 2, "magnetic_order": "none"}, "notes_on_the_results": {"notes": ["In r²SCAN+rVV10 the crystal has no gap, so any laser would be in resonance.", "A separate calculation of its harmonic spectrum, by frozen waves, found no imaginary mode at its own wavevectors.", "The remaining notes are on the crystal's structure and ground state.", "An estimate puts this formula's other structure higher. It rests on a stored DFT result in VASP's r²SCAN, shifted by a fit to the scale of our DFT code's r²SCAN+rVV10. Only the shift depends on a structure that a learned potential relaxed."]}, "run_times": {"this_property": ["Our DFT code, r²SCAN+rVV10 finite-difference Γ-point phonons with their ground state (10 atoms, 360 k-points): 4.8 min on 16 vCPUs (AMD EPYC)."]}}